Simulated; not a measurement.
{"formula": "CuAlCr4Se8", "space_group": "F-43m", "property": "band gap and magnetic moments under pressure", "method": {"name": "r²SCAN, from cells of slightly less and more volume with the shape and atoms relaxed, at 0 K", "program": "dft", "known_error": "In our tests of r²SCAN on nine mostly stiff crystals without moments, the gap's dE/d ln V was on average 1.0 eV from the measured one and its dE/dP 7 meV per GPa, though a soft crystal's error per GPa can be many times that, and those tests say nothing of a magnet's slopes."}, "notes": ["The remaining notes are on the crystal's structure and ground state.", "r²SCAN can choose the wrong magnetic order, or give one to a crystal that really has none."], "caution": "The crystal's structure or ground state is in some doubt; see the notes after the results.", "structure": {"cell": {"a": 10.488}, "sites": [["Cu", "4a", 0, 0, 0], ["Al", "4c", 0.25, 0.25, 0.25], ["Cr", "16e", 0.6287, 0.6287, 0.6287], ["Se", "16e", 0.3827, 0.3827, 0.3827], ["Se", "16e", 0.8671, 0.8671, 0.8671]], "relaxed_in": "r²SCAN", "starting_structure": "a calculated one from the Materials Project"}, "values": {"gap_slope_with_pressure_meV_per_GPa": -33.6, "gap_slope_with_log_volume_eV": 2.69, "least_direct_gap_slope_with_log_volume_eV": 2.83, "log_moment_slope_with_log_volume": 0.5, "hydrostatic_bulk_modulus_GPa": 80.1}, "ground_state": {"method": "r²SCAN", "program": "dft", "energy_above_hull_meV_per_atom": 0, "band_gap_eV": 0.66, "magnetic_order": "ferromagnetic"}, "notes_on_the_results": {"notes": ["With 2% less and more volume (steps of 0.02 in ln V), and the shape and atoms relaxed, in the same magnetic order, the pressure changes by +1.68 and −1.53 GPa, which is a bulk modulus of 80.1 GPa.", "The r²SCAN gap changes by −57 meV when squeezed and by +51 meV when stretched, so dE/d ln V is 2.69 eV and dE/dP is −33.6 meV per GPa.", "The least direct gap changes by −59 meV when squeezed and by +54 meV when stretched, so its dE/d ln V is 2.83 eV and its dE/dP is −35.3 meV per GPa.", "The integral of the spin density's size, which is 1.03 μB per atom, changes by −0.99% when squeezed and by +1.01% when stretched, so d ln m/d ln V is 0.50. The net moment doesn't change.", "The remaining notes are on the crystal's structure and ground state.", "The gap depends on the magnetic order: on the k-points of the final runs in r²SCAN, an order with opposed spins at +2.2 meV per Cr has a gap about 0.4 eV wider than the given order's.", "Without a U, the gap in r²SCAN of a compound with moments on an open d shell can be several times too narrow."]}, "run_times": {"this_property": ["r²SCAN relaxation in a fixed cell, 3 runs (14 atoms, 5×5×5 k-mesh, spin-polarised): from 20 s (1 step) to 32 s (4 steps) on 16 vCPUs (AMD EPYC), summing to 80 s.", "r²SCAN single point with band energies, 3 runs (14 atoms, 5×5×5 k-mesh, bands at 9 k-points, spin-polarised): 40 s each on 4 vCPUs (AMD EPYC), summing to 2.0 min.", "Together these used 29 vCPU-minutes."]}}